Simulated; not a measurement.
{"formula": "Cs2NaYbCl6", "space_group": "Fm-3m", "property": "lattice thermal conductivity", "of": {"temperature_K": 300}, "method": {"name": "harmonic phonons by finite displacements in r²SCAN+rVV10", "program": "The DFT code for the forces and phonopy 4.13 for the interpolation, with our own scripts for the force constants and sums"}, "notes": ["Its magnetic state has less symmetry than its space group, as has any distortion that comes with it, which can split modes, and where it makes two kinds of one named point, the softer is listed.", "The values leave out spin–orbit coupling.", "The remaining notes are on the crystal's structure and ground state.", "r²SCAN binds trivalent Yb too weakly, by about 0.6 eV for each Yb atom beyond its usual error, and divalent YbCl₂ by 0.4, in our tests against measurement. It also puts Yb's filled 4f levels too high, which narrows the gap of a compound of divalent Yb or closes it.", "Beside the open 4f shell of trivalent Ce, Eu or Yb, the gap in r²SCAN+rVV10 usually opens at the 4f levels, and was 4 to 8 times too narrow in our tests on five oxides.", "With spin–orbit coupling a gap in r²SCAN+rVV10 is usually too narrow, so it needn't be nearer the real one than the gap without.", "r²SCAN+rVV10 can choose the wrong magnetic order, or give one to a crystal that really has none."], "caution": "Some of these results are doubtful; see the notes after them.", "values": {"conductivity_W_per_m_K": null}, "structure": {"cell": {"a": 10.569}, "sites": [["Cs", "8c", 0.25, 0.25, 0.25], ["Na", "4a", 0, 0, 0], ["Yb", "4b", 0.5, 0.5, 0.5], ["Cl", "24e", 0.2559, 0, 0]], "relaxed_in": "r²SCAN+rVV10", "starting_structure": "a calculated one from the Materials Project"}, "ground_state": {"method": "r²SCAN+rVV10", "program": "dft", "energy_above_hull_meV_per_atom": 0, "magnetic_order": "antiferromagnetic", "kind_of_order_is_decided_in_this_method": false}, "notes_on_the_results": {"notes": ["No conductivity was calculated, since the Boltzmann equation needs every phonon to be real.", "Harmonic force constants are symmetric, but those from this crystal's frozen waves depart from that by up to 1.3 eV/Å², where under 0.01 is usual. So the waves' forces are unsound, perhaps because the electrons didn't keep one state as the atoms moved, and they don't show whether the crystal would distort. None of the spectrum's numbers counts as a value.", "There are imaginary modes at 2 of the 4 wavevectors that were calculated. The lowest calculated mode is 211i cm⁻¹ at L. It has 98% of its kinetic energy on Cl. Cl moves furthest.", "In a magnet with a gap, an imaginary mode of over half the spectrum's highest frequency may mean that the electrons' calculated state is itself unstable, or nearly so, to another order of charges or orbitals. Its size may then be far off, and it needn't show that the real crystal distorts.", "The remaining notes are on the crystal's structure and ground state.", "The magnetic order is undecided, since the lowest states are too close to rank with confidence. The spins lie 7.5 Å or more apart and hardly couple, so they would be paramagnetic at all but the lowest temperatures.", "A distortion to a lower symmetry strains the crystal by up to 0.5%, which is averaged out in the structure that is given."], "on_the_method": {"known_error": "This calculation's forces are unsound, so the errors that the method had in our tests don't apply to it."}}, "run_times": {"this_property": ["r²SCAN+rVV10 single point, 21 runs (spin-polarised): from 97 s (20 atoms, 108 k-points) to 51 min (40 atoms, 54 k-points) on 16 vCPUs (AMD EPYC), summing to 7.8 h.", "r²SCAN+rVV10 single point, 14 runs (40 atoms, 54 k-points, spin-polarised): 19 to 49 min each on 32 vCPUs, summing to 8.0 h.", "r²SCAN+rVV10 single point, with its SCF unconverged, 18 runs (40 atoms, 54 k-points, spin-polarised): 46 min to 1.7 h each on 16 vCPUs (AMD EPYC), summing to 18 h.", "PBEsol+U single point, 10 runs (20 atoms, spin-polarised): from 20 s (25 k-points) to 9.8 min (18 k-points) on 4 vCPUs (AMD EPYC), summing to 17 min.", "PBEsol+U single point (20 atoms, 120 k-points, spin-polarised): 1.8 min on 16 vCPUs (AMD EPYC).", "PBEsol+U search for the lowest filling of the orbitals, 3 runs (20 atoms, 4 k-points, spin-polarised, light settings): 16 s to 4.0 min each on 4 vCPUs (AMD EPYC), summing to 7.8 min.", "PBEsol+U relaxation, 4 runs (20 atoms, spin-polarised): from 2.1 min (32 k-points, 4 steps) to 2.6 min (32 k-points, 6 steps) on 16 vCPUs (AMD EPYC), summing to 9.7 min.", "PBEsol+U single point with band energies, 2 runs (20 atoms, 64 k-points, spin-polarised): 78 s (bands at 95 k-points) and 1.8 min (bands at 144 k-points) on 16 vCPUs (AMD EPYC).", "PBEsol+U DFPT permittivity and Born charges with their ground state (20 atoms, 48 k-points, 96-point k-mesh for the field's response in a reduced basis, spin-polarised): 11 min on 16 vCPUs (AMD EPYC).", "phonopy, phonon spectrum and thermal properties from given force constants (10 atoms): 3 s on 4 vCPUs (AMD EPYC).", "phonopy, phonon density of states from given force constants (10 atoms): 2 s on 4 vCPUs (AMD EPYC).", "Together these used 676 vCPU-hours."]}}